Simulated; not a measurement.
{"formula": "Hf5MnRu4", "space_group": "P4/mmm", "property": "orbital make-up of the electronic states", "method": {"name": "r²SCAN, with Löwdin's projections of the states", "program": "our DFT code", "known_error": "In our tests on 61 crystals, our DFT code and VASP agreed within 0.05 eV on a centre and 1 point on a share nine times in ten, but another choice of orbitals often changes a share by 10 to 60% of itself, and typically moves a centre by 0.1 eV, or by 0.3 for an early metal's d and 0.7 for a metal's p."}, "notes": ["Our DFT code projects the states on free atoms' orbitals, made orthogonal by Löwdin's method, and our own script averages over energy, so counts and shares are approximate.", "A shell's centre is the mean energy of the middle 80% of its filled states, over all its element's atoms, and its marks are the means around their 10% and 90% points. Its count includes its share of the bonds, so a formally empty shell has one too.", "Energies are from the Fermi level, and states are counted down to −12 eV, or −17 for Hf 5d. A shell may have gaps between its marks, so its centre is a mean and needn't be a level. Weight in a distant band can pull a mark far out, and the centre too.", "Densities of states are of both spins, and are converged to about 5%, except beside narrow peaks and in dips. Those at the Fermi level are averaged over about 0.1 eV, so beside a steep edge they take in its tail.", "The rest of the states lies in shells that aren't named, such as most elements' outer s, or in no orbital, as between the atoms. Most metals' empty p shells aren't projected on, so their neighbours' counts and shares take in part of that weight.", "These states are calculated without spin–orbit coupling, which would split Hf 5d."], "caution": "The crystal's structure or ground state is in some doubt; see the notes after the results.", "values": {"filled_shells": {"Hf 5d": {"electrons_per_atom": 2.9, "centre_eV": -2.6, "lower_mark_eV": -4.4, "upper_mark_eV": -0.8}, "Mn 3d": {"electrons_per_atom": 6.0, "centre_eV": -1.01, "lower_mark_eV": -2.4, "upper_mark_eV": -0.3}, "Ru 4d": {"electrons_per_atom": 7.4, "centre_eV": -2.63, "lower_mark_eV": -4.2, "upper_mark_eV": -1.3}}, "states_at_the_fermi_level_per_eV_per_atom": 0.31, "mean_states_per_eV_per_atom_in_ranges_from_the_fermi_level": {"−1.5 to 0 eV": 0.95, "−0.3 to 0 eV": 0.46, "0 to 0.3 eV": 0.23, "0 to 1.5 eV": 0.49}, "shares_at_the_fermi_level_percent": {"Mn 3d": 39, "Hf 5d": 24, "Ru 4d": 17, "the rest": 20}, "states_at_the_fermi_level_per_eV_per_atom_of_its_element": {"Hf 5d": 0.15, "Mn 3d": 1.22, "Ru 4d": 0.13}}, "structure": {"cell": {"a": 3.211, "c": 16.088}, "sites": [["Hf", "1a", 0, 0, 0], ["Hf", "2g", 0, 0, 0.2026], ["Hf", "2g", 0, 0, 0.4048], ["Mn", "1d", 0.5, 0.5, 0.5], ["Ru", "2h", 0.5, 0.5, 0.1003], ["Ru", "2h", 0.5, 0.5, 0.3004]], "relaxed_in": "r²SCAN", "starting_structure": "a calculated one from the Alexandria database"}, "ground_state": {"method": "r²SCAN", "program": "our DFT code", "energy_above_hull_meV_per_atom": 28, "magnetic_order": "ferromagnetic", "kind_of_order_is_decided_in_this_method": false}, "notes_on_the_results": {"notes": ["Within 1.5 eV of the Fermi level the density of states, per eV and atom and averaged over about 0.1 eV, is highest (1.42) at −1.35 eV. Within 1.5 eV of the Fermi level it is lowest (0.18) at +0.45 eV.", "The remaining notes are on the crystal's structure and ground state.", "The magnetic order is undecided, since the lowest states are too close to rank with confidence. DFT often gives a metal weak moments that the real one lacks, so this one's may not be real."]}, "run_times": {"this_property": ["Our DFT code, r²SCAN single point with density of states, 2 runs (10 atoms, 1,600-point k-mesh for the density of states, spin-polarised): 70 s (363 k-points) and 2.1 min (1,156 k-points) on 16 vCPUs (AMD EPYC)."]}}